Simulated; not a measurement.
{"formula": "BaSn3As3", "space_group": "R-3", "property": "one free layer's structure and bands, and the energy to peel it off the crystal", "method": {"name": "r²SCAN+rVV10", "program": "dft", "known_error": "In our tests its exfoliation energies lay within the wide scatter of measurements for three crystals and 35% under the one measurement for a fourth, and of gapless layers only graphene has been compared, whose work function it put 0.3 eV too low."}, "notes": ["Energies are for each Å² that the layer has in the crystal.", "The layer's values leave out spin–orbit coupling.", "The layer was relaxed with about 14 Å of vacuum between its images, keeping its symmetry, and wasn't tested for distortions or unstable vibrations. Its cell is converged to about 0.3% by its stress, with any steps made between relaxations in fixed cells.", "The space group and the ground state are the bulk crystal's, as are the sizes of the errors in the later notes, though their warnings about the method hold for the layer too."], "caution": "Some of these results are doubtful; see the notes after them.", "values": {"exfoliation_energy_meV_per_Å2": 46.0, "exfoliation_energy_meV_per_atom": 139, "exfoliation_energy_from_a_better_stacking_meV_per_Å2": 67.3, "layer_band_gap_eV": 0.0, "layer_states_at_fermi_level_per_eV_per_atom": 0.49, "layer_work_function_eV": 4.93, "layer_magnetic_order": "none", "layer_thickness_between_outermost_nuclei_Å": 7.08, "layer_strain_when_freed_percent": 1.8, "layer_spacing_in_the_crystal_Å": 10.16, "shortest_contact_between_layers_Å": 3.69}, "structure": {"free_layer": {"layer_group_in_its_standard_setting": "p-31m", "cell": {"a": 7.117, "b": 7.117, "gamma": 120.0}, "columns": ["element", "x", "y", "height_Å"], "atoms": [["Ba", 0.3333, 0.6667, 0.0], ["Ba", 0.6667, 0.3333, 0.0], ["Sn", 0.0, 0.3383, -3.539], ["Sn", 0.3383, 0.0, -3.539], ["Sn", 0.6617, 0.6616, -3.539], ["Sn", 0.0, 0.6616, 3.539], ["Sn", 0.3383, 0.3383, 3.539], ["Sn", 0.6617, 0.0, 3.539], ["As", 0.0, 0.6729, -2.202], ["As", 0.3271, 0.3271, -2.202], ["As", 0.6729, 0.0, -2.202], ["As", 0.0, 0.3271, 2.202], ["As", 0.3271, 0.0, 2.202], ["As", 0.6729, 0.6729, 2.202]], "relaxed_in": "r²SCAN+rVV10"}, "bulk_crystal": {"cell": {"a": 6.989, "c": 30.48}, "sites": [["Ba", "6c", 0, 0, 0.1668], ["Sn", "18f", 0.0005, 0.339, 0.3805], ["As", "18f", 0.0005, 0.3261, 0.574]], "relaxed_in": "r²SCAN+rVV10", "starting_structure": "a calculated one from the Alexandria database"}}, "ground_state": {"method": "r²SCAN+rVV10", "program": "dft", "energy_above_hull_meV_per_atom": 81, "magnetic_order": "none"}, "notes_on_the_results": {"notes": ["By an estimate from runs of rigid layers, the crystal would gain 21.3 meV/Å² by sliding its layers to another stacking.", "The shortest contact between the crystal's layers is Sn–Sn, which may be partly a chemical bond, unlike those in the van der Waals crystals of our tests."]}, "run_times": {"this_property": ["r²SCAN+rVV10 single point, 23 runs (14 atoms): from 13 s (64 k-points, cell with vacuum) to 2.5 min (448 k-points) on 16 vCPUs, summing to 31 min.", "r²SCAN+rVV10 relaxation in a fixed cell, 3 runs (14 atoms, 64 k-points, cell with vacuum): from 8 s to 26 s (both of those: 4 steps) on 16 vCPUs, summing to 55 s.", "r²SCAN+rVV10 single point with band energies (14 atoms, 64 k-points, bands at 46 k-points, cell with vacuum): 31 s on 16 vCPUs (Intel Xeon).", "Together these used 8.7 vCPU-hours."]}}